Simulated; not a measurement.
{"formula": "Eu3Os2O10", "space_group": "C2/m", "property": "Mössbauer parameters", "of": {"nucleus": "189Os"}, "method": {"name": "r²SCAN", "program": "dft", "known_error": "These runs use the DFT code's usual PAW data, as the ground state did."}, "notes": ["The parameters are for atoms at rest. Velocities are for the γ ray of 36.2 keV. The coupling is eQVzz, for the ground level's tabulated quadrupole moment Q of +860 mb (Stone, IAEA, INDC(NDS)-0833, 2021).", "The hyperfine field rests on the calculated magnetic order, leaves out its orbital and dipolar parts, which can be as large, and isn't given as a value. It has hardly been tested at this nucleus, and may be several times off.", "The isomer shift is against a source of ¹⁸⁹Ir, from the density at the nucleus by a straight line that is fitted to the measured shifts of 5 sites. So few sites, none of them in an alloy, make the known error itself unsure, and three of them are complex ions, which we calculated in salts of our own choice. We haven't compared this nucleus's calculated couplings with measured ones.", "Spin–orbit coupling is left out, which can move the gradients at and beside Eu and Os. In our tests it moved some heavy elements' by next to nothing, and Bi's in Bi₂Se₃ by over half.", "The gradients are those of the magnetic state, whose order, uneven filling of the orbitals or slight distortion can give a site a gradient or an asymmetry that the structure's symmetry forbids.", "The remaining notes are on the crystal's structure and ground state.", "r²SCAN can make the volume of a compound of divalent Eu 5% too small. It also binds trivalent Eu too weakly, by about 0.6 eV for each Eu atom beyond its usual error, in our test against measurement.", "r²SCAN can choose the wrong magnetic order in a metal."], "caution": "The crystal's structure or ground state is in some doubt; see the notes after the results.", "structure": {"cell": {"a": 7.718, "b": 7.769, "c": 6.892, "beta": 114.99}, "sites": [["Eu", "2a", 0, 0, 0], ["Eu", "4h", 0, 0.2572, 0.5], ["Os", "4i", 0.366, 0, 0.8236], ["O", "4i", 0.0946, 0, 0.7189], ["O", "4i", 0.3273, 0, 0.5261], ["O", "4i", 0.3512, 0, 0.1008], ["O", "8j", 0.1319, 0.2617, 0.2086]], "relaxed_in": "r²SCAN", "starting_structure": "a guess, made by putting other elements into another crystal's structure, and relaxing or resizing it with learned potentials"}, "values": {"sites": {"Os": {"isomer_shift_mm_per_s": -1.18, "quadrupole_coupling_mm_per_s": 19.95, "Vzz_1e21_V_per_m2": 28.0, "asymmetry": 0.19, "Vzz_axis": "at 85° to its shortest bond (to O)", "contact_hyperfine_field_T": null}}}, "ground_state": {"method": "r²SCAN", "program": "dft", "energy_above_hull_meV_per_atom": 12, "magnetic_order": "ferromagnetic", "kind_of_order_is_decided_in_this_method": false}, "notes_on_the_results": {"notes": ["At Os the calculation gives a contact hyperfine field of −3.9 T, counted as positive along the crystal's net spin moment.", "By Löwdin's projections in the DFT code, Os's d orbitals hold 5.69 electrons, and dxy + dx²−y² − (dxz + dyz)/2 − dz² is +0.21, with z along the axis of Vzz. These counts move charge from anions to cations, so they compare only between sites with like neighbours, and to about 0.03 electron. A positive imbalance makes Vzz more positive, but uneven p orbitals, which aren't counted, often outweigh it.", "The remaining notes are on the crystal's structure and ground state.", "Its Eu has a moment of about 6 μB, which marks it as trivalent, or nearly so. The real trivalent ion has no moment in its ground state, since its orbital moment, which is left out here, cancels its spin. r²SCAN also puts its one empty majority-spin 4f level at or just above the Fermi level, which closes any real gap or makes it far too narrow.", "The magnetic order is undecided, since the lowest states are too close to rank with confidence.", "r²SCAN puts europium's filled 4f states too high, which often closes a gap, and then makes its magnetic order unreliable. In that functional the crystal's electrons nearly fill whole bands, so the real one may well be a semiconductor."]}, "run_times": {"this_property": ["r²SCAN single point with electric field gradients (15 atoms, 1,024 k-points, spin-polarised): 2.6 min on 16 vCPUs (Intel Xeon).", "r²SCAN single point with electric field gradients on a coarser k-mesh as a check (15 atoms, 484 k-points, spin-polarised): 58 s on 16 vCPUs (Intel Xeon).", "r²SCAN single point (15 atoms, 484 k-points, spin-polarised): 4.5 min on 16 vCPUs (Intel Xeon).", "Together these used 2.2 vCPU-hours."]}}